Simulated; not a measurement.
{"formula": "Cs2CrO4", "space_group": "Pnma", "property": "relaxed structure and ground state", "method": {"name": "rev-vdW-DF2", "program": "VASP 6.6.1", "in_general": "The crystal is relaxed with density functional theory in VASP, a plane-wave PAW code, using rev-vdW-DF2, a nonlocal van der Waals functional, with spin. DFT starts from a learned potential's guess (PET-MAD or PET-OMat) where that lies near the starting structure, and from the starting structure too where the guess goes far. A few collinear magnetic orders are tried wherever a moment survives, and the relaxation keeps the starting symmetry unless such an order lowers it. All this is at 0 K, for perfectly ordered crystals, without zero-point energy, spin–orbit coupling or a Hubbard U. VASP gives the energies, forces and stresses, and our own optimiser moves the atoms and the cell, with the stress corrected for the finite cutoff."}, "structure": {"cell": {"a": 8.398, "b": 6.275, "c": 11.162}, "sites": [["Cs", "4c", 0.0159, 0.25, 0.195], ["Cs", "4c", 0.3328, 0.25, 0.9099], ["Cr", "4c", 0.2643, 0.25, 0.5799], ["O", "4c", 0.2071, 0.25, 0.4376], ["O", "4c", 0.4606, 0.25, 0.5879], ["O", "8d", 0.1932, 0.034, 0.646]], "relaxed_in": "rev-vdW-DF2", "starting_structure": "a measured one from the Crystallography Open Database", "before_relaxation": {"space_group": "Pnma", "cell": {"a": 8.363, "b": 6.226, "c": 11.135}, "sites": [["Cs", "4c", 0.019, 0.25, 0.2], ["Cs", "4c", 0.322, 0.25, 0.917], ["Cr", "4c", 0.242, 0.25, 0.583], ["O", "4c", 0.178, 0.25, 0.447], ["O", "4c", 0.433, 0.25, 0.583], ["O", "8d", 0.178, 0.039, 0.65]]}}, "values": {"volume_Å3_per_atom": 21.01, "density_g_per_cm3": 4.31, "formation_energy_eV_per_atom": -2.193, "band_gap_eV": 3.09, "least_direct_gap_eV": 3.11, "magnetic_order": "none"}, "measured": ["Measured at an unlisted temperature: a = 8.363 Å, b = 6.226 Å and c = 11.135 Å (Miller, Zeitschrift für Kristallographie, 1938; COD 1010443). Cells that old were often given in kX units, and so may be 0.2% too short. The relaxed volume is 1.4% larger. In the measured cell, the relaxed fractional coordinates put every atom within 0.27 Å of its measured place."], "notes_on_the_results": {"notes": ["Relaxed Cs₂CrO₄: space group Pnma, 28 atoms in the primitive cell, 21.01 Å³ per atom, 4.31 g/cm³", "Neighbours: Cs1 has 9 O at 2.99 to 3.36 Å. Cs2 has 11 O at 3.13 to 3.75 Å and 4 Cr (1 at 3.63, 1 at 3.73 and 2 at 3.76 Å) [2 more O at 4.46 Å]. Cr has 4 O (1 at 1.65 and 3 at 1.66 Å) [CrO₄ tetrahedron]. O1 has 1 Cr at 1.66 Å and 5 Cs (4 at 2.99 to 3.17 and 1 at 3.57 Å). O2 has 1 Cr at 1.65 Å and 5 Cs at 3.13 to 3.75 Å. O3 has 1 Cr at 1.66 Å and 5 Cs at 3.07 to 3.45 Å.", "DFT ends in this structure both from the starting structure and from a learned potential's guess.", "Formation energy: −2.193 eV per atom, from bcc Cs (space group Im-3m), antiferromagnetic bcc Cr (space group Im-3m) and O₂ molecules.", "Magnetism: no moments survive from a start with parallel spins.", "Band gap (rev-vdW-DF2): 3.09 eV, indirect, from a point near k = (0, 0.3, 0) to Γ. The least direct gap is 3.11 eV, at Γ. Here k is in the reciprocal axes of the conventional cell."]}, "run_times": {"this_calculation": ["The learned potential PET-OMat, first guess at the structure, which DFT may not use (28 atoms): 9 s on 4 vCPUs (AMD EPYC).", "VASP, rev-vdW-DF2 single point, 3 runs (28 atoms): from 2.3 min (12 k-points, spin-polarised, light settings) to 4.2 min (36 k-points) on 32 vCPUs (AMD EPYC), summing to 9.1 min.", "The learned potential PET-OMat, finite-difference Hessian to precondition DFT's relaxation, 2 runs (28 atoms): 11 to 12 s each on 4 vCPUs (AMD EPYC).", "VASP, rev-vdW-DF2 relaxation, 2 runs (28 atoms): 4.3 min (12 k-points, 3 steps) and 9.8 min (8 k-points, 6 steps) on 32 vCPUs (AMD EPYC).", "VASP, rev-vdW-DF2 single point with band energies (28 atoms, 16 k-points, bands at 84 k-points): 12 min on 32 vCPUs (AMD EPYC).", "Together these used 19 vCPU-hours."]}}